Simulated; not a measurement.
{"formula": "Y2Te4SO14", "space_group": "P-1", "property": "spin–orbit splittings at the band edges", "method": {"name": "r²SCAN with spin–orbit coupling", "program": "dft", "known_error": "In our tests on 11 semiconductors with no atom heavier than tellurium, r²SCAN's split-off energies were typically 5% under the measured ones (in Carrier and Wei, arXiv:cond-mat/0403409), while its gaps are usually too narrow, and its spin splittings have had only one test against measurement (Sakano et al., arXiv:1205.3005)."}, "notes": ["The bands, and so the gap, were made self-consistent with spin–orbit coupling, with no atom moved.", "The crystal has an inversion, which with time reversal keeps every level twofold, so no band's spins are split.", "Coordinates of k are in the reciprocal axes of the conventional cell.", "The remaining notes are on the crystal's structure and ground state.", "The gap in r²SCAN is typically 20 to 30% too narrow, by our tests."], "structure": {"cell": {"a": 6.834, "b": 9.37, "c": 9.928, "alpha": 90.16, "beta": 72.75, "gamma": 88.7}, "sites": [["Y", "2i", 0.1302, 0.1963, 0.4204], ["Y", "2i", 0.2535, 0.9787, 0.7196], ["Te", "2i", 0.1251, 0.2525, 0.0432], ["Te", "2i", 0.265, 0.897, 0.2145], ["Te", "2i", 0.4274, 0.6364, 0.8576], ["Te", "2i", 0.4435, 0.6958, 0.4586], ["S", "2i", 0.0195, 0.4534, 0.7155], ["O", "2i", 0.0224, 0.9242, 0.3673], ["O", "2i", 0.0256, 0.3797, 0.5827], ["O", "2i", 0.084, 0.4041, 0.2814], ["O", "2i", 0.0842, 0.1225, 0.1941], ["O", "2i", 0.0936, 0.6276, 0.1603], ["O", "2i", 0.1786, 0.114, 0.9047], ["O", "2i", 0.2216, 0.8098, 0.563], ["O", "2i", 0.2262, 0.7815, 0.8811], ["O", "2i", 0.233, 0.4756, 0.7182], ["O", "2i", 0.359, 0.1643, 0.562], ["O", "2i", 0.3942, 0.7342, 0.2794], ["O", "2i", 0.4049, 0.0278, 0.2927], ["O", "2i", 0.4224, 0.2544, 0.0443], ["O", "2i", 0.4382, 0.3177, 0.329]], "relaxed_in": "r²SCAN", "starting_structure": "a calculated one from the Open Quantum Materials Database"}, "values": {"r²SCAN_gap_without_the_coupling_eV": 4.01, "r²SCAN_gap_with_the_coupling_eV": 3.97, "valence_top_at": "near k = (−0.1, 0.31, 0.4)", "conduction_bottom_at": "near k = (0.54, 0.23, 0.29)", "valence_spin_splitting_meV": 0, "valence_spin_splitting_coefficient_α_eV_Å": 0, "conduction_spin_splitting_meV": 0, "conduction_spin_splitting_coefficient_α_eV_Å": 0}, "ground_state": {"method": "r²SCAN", "program": "dft", "energy_above_hull_meV_per_atom": 0, "magnetic_order": "none"}, "notes_on_the_results": {"notes": ["Without the coupling, neither edge is a threefold level that lies clear of the other bands, so no split-off energy is given."]}, "run_times": {"this_property": ["r²SCAN+SOC single point with band energies (42 atoms, 20 k-points, with a search for the band edges over many further k-points): 57 s on 16 vCPUs (AMD EPYC)."]}}